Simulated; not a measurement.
{"title": "Infrared bands of the groups that end amorphous SiO₂ with 4.1 F per nm²", "sort": "a face's ending", "surface": "amorphous SiO₂ with 4.1 F per nm²", "series": [{"series": "faces that are ended with F", "what_changes": "the surface", "here": "amorphous SiO₂ with 4.1 F per nm²"}], "method": {"structures": "The slab was cut from a glass that the learned potential PET-MAD-S 1.6 quenched from the melt, and that r²SCAN+rVV10 relaxed to zero stress. Its lower part is held, and the cut bonds there are capped with H or OH. That potential chose which silanols to condense, and annealed the top, and r²SCAN+rVV10 then chose among several forms. F took the place of every silanol's OH, and one Si bears two. This is one patch of 1.5 nm² of one glass, whose sites differ from each other and from other patches'. It has strained small rings, and hollows about 5 Å deep. Its highest filled level lies at its back. r²SCAN+rVV10 in our DFT code relaxed the slab. The periodic cell is 12.05 by 12.04 Å at 91°, with about 10 Å of vacuum along z. For this record each method relaxed all but the 34 held atoms again, in that same cell, by our quasi-Newton optimiser on VASP's forces, to 0.015 eV/Å unless a doubt says otherwise.", "dft": "Plane-wave PAW DFT in VASP 6.6.1, with a cutoff of 520 eV, the Γ point alone, Gaussian smearing of 0.01 eV, a dipole correction, and no spin unless a note says so. A value is r²SCAN+rVV10's unless it names another method.", "vibrations": "Each method's force constants are from central differences of its forces, at ±0.03 Å, or ±0.015 Å for an H on C, N, O, F or another H. Only the atoms whose positions are listed move: the top's ending groups, and usually the atoms that hold them. The others are held in place, and atoms that a translation of the slab relates share their constants.", "bands": "A band gathers nearby modes with one assignment, and gives their summed intensity and their mean wavenumber, weighted by the intensities of r²SCAN+rVV10's modes. Another method's modes, and those with every moving H replaced by D, are matched by overlap, and left out where that is poor. Modes under 300 cm⁻¹ aren't given, nor the slab's own, nor most that are dark because like groups move out of phase. A band's coupling is the kinetic energy that the held neighbours would have as free masses, as a share of its own. It's stated from 4%, where the band is less sure, and the band is left out from 8%, or from 30% for a ligand's own motion. Some that are given still lie among the slab's own phonons, and would mix with them.", "assignments": "Our code makes the assignments, by each bond's share of the potential energy and the bends' kinetic energies. Shares are rough for bends, and for bonds in a ring or a bridge, so a name with a share under half is unsure too. “On” lists a group's bonded neighbours, and a dash says nothing of a bond's order. Symmetric and antisymmetric compare a bridge's bonds to like atoms, and otherwise the like bonds of the atom that is named first. A skeletal bend changes the directions of the named atom's bonds to heavy atoms. Its share is scaled down above 1100 cm⁻¹, where such motion is mostly recoil. A force constant is the Cartesian one between the bond's two atoms, along the bond, and not a valence one.", "intensities": "An intensity is the usual double-harmonic one, per mole of cells, for only the named directions of the field. The normal one is from the slope of the whole cell's dipole, so it includes the slab's screening, and is that for a field in the vacuum. The in-plane one sums both directions, from PBEsol's Born charges by perturbation theory, with no dipole correction. These are rough on so few k-points, and what their sum misses zero by is taken off the slab's own heavy atoms."}, "known_errors": ["Against 27 measured bands of groups on oxides and nitrides, mostly as powders or films, r²SCAN+rVV10's wavenumbers (with anharmonicity for stretches of H, and otherwise harmonic) are a median 1.5% off, or 27 cm⁻¹, with 11 too high. 25 are within 6%, and the worst is 9% off. Of 24 differences of 20 cm⁻¹ or more between like bands, 19 have the right sign, and their median error is 60%. 2 more measured bands couldn't be matched with a calculated one. 1 hadn't finished, and couldn't turn the verdict. That missed our marks, which were a median of 2.5%, nine in ten within 6%, four signs in five, and differences to 50%.", "Intensities weren't checked on surfaces. In 21 measured bands of 8 small gases, r²SCAN+rVV10's are a median 18% off, and lie between 0.7 and 1.6 times the measured ones, which are themselves unsure by 10 to 20%.", "On 10 structures, letting one more shell of atoms move moved the bands above 1200 cm⁻¹ by a median of under 0.1% (at most 0.9%), and moved or split the lower ones by a median 0.7% (at most 7.4%). The former's intensities of over 10 km/mol changed by a median of under 1% (at most 87%).", "On 10 structures, a cutoff of 800 eV with finer grids (or on a metal a finer k-mesh and semicore shells) moved the bands above 1200 cm⁻¹ by a median 0.4% (at most 0.9%), and moved or split the lower ones by a median 0.2% (at most 2.1%). The former's intensities of over 10 km/mol changed by a median 3% (at most 25%).", "Wavenumbers are unscaled, and are for this one structure at rest, with its periodic images moving in phase. Overtones, Fermi resonances, line widths, temperature, other conformers and sites, and coupling to groups that are held are all left out."], "on_this_surface": {"moving_atoms": "Si₅F₆", "modes_given": "6 of 33", "bands": [{"assignment": "antisymmetric Si–F stretch of F on Si", "at": "F92", "modes": 1, "harmonic_per_cm": {"r²SCAN+rVV10": 1002, "rev-vdW-DF2": 965, "PBEsol": 979}, "normal_intensity_km_per_mol": {"r²SCAN+rVV10": 100, "rev-vdW-DF2": 75, "PBEsol": 64}, "in_plane_intensity_km_per_mol": {"PBEsol": 160}, "bond_Å": {"r²SCAN+rVV10": 1.565, "rev-vdW-DF2": 1.58, "PBEsol": 1.575}, "force_constant_eV_per_Å2": 34.5}, {"assignment": "Si–F stretch of F on Si", "at": "F90 F91 F94 F95", "modes": 4, "harmonic_per_cm": {"r²SCAN+rVV10": 960, "rev-vdW-DF2": 923, "PBEsol": 938}, "range_per_cm": [952, 986], "by_field_per_cm": {"normal": 973, "in_plane": 957}, "normal_intensity_km_per_mol": {"r²SCAN+rVV10": 150, "rev-vdW-DF2": 160, "PBEsol": 170}, "in_plane_intensity_km_per_mol": {"PBEsol": 550}, "bond_Å": {"r²SCAN+rVV10": 1.571, "rev-vdW-DF2": 1.586, "PBEsol": 1.581}, "force_constant_eV_per_Å2": 33.4}, {"assignment": "symmetric Si–F stretch of F on Si", "at": "F93", "share_percent": 79, "modes": 1, "harmonic_per_cm": {"r²SCAN+rVV10": 909, "rev-vdW-DF2": 874, "PBEsol": 889}, "normal_intensity_km_per_mol": {"r²SCAN+rVV10": 3.2, "rev-vdW-DF2": 3.4, "PBEsol": 3.8}, "in_plane_intensity_km_per_mol": {"PBEsol": 140}, "bond_Å": {"r²SCAN+rVV10": 1.576, "rev-vdW-DF2": 1.591, "PBEsol": 1.585}, "force_constant_eV_per_Å2": 31.8}], "strongest_left_out_for_their_coupling": ["skeletal bend at Si on two F and two O"], "agreement": "rev-vdW-DF2's wavenumbers lie a mean 3.8% below r²SCAN+rVV10's, and it agrees on the order of 3 of 3 pairs of bands 20 to 200 cm⁻¹ apart. PBEsol's wavenumbers lie a mean 2.3% below r²SCAN+rVV10's, and it agrees on the order of 3 of 3 pairs of bands 20 to 200 cm⁻¹ apart.", "positions_Å": "Si69 5.90 11.39 13.12; Si71 10.08 12.75 13.21; Si72 8.35 17.72 13.26; Si74 7.19 13.96 13.56; Si79 11.12 18.54 13.64; F90 7.13 10.53 13.60; F91 10.97 12.89 14.50; F92 7.18 17.81 14.29; F93 9.00 16.28 13.33; F94 7.12 14.92 14.80; F95 11.51 17.35 14.59"}, "run_times": ["r²SCAN+rVV10 relaxation in VASP, after a rough warm-up in PBEsol (95 atoms): 4,290 s on 32 vCPUs (AMD EPYC).", "r²SCAN+rVV10 force constants and dipole derivatives by finite differences in VASP, after a rough warm-up in PBEsol, 3 runs (95 atoms): 3,305 to 5,061 s each on 32 vCPUs (AMD EPYC).", "rev-vdW-DF2 relaxation in VASP, after a rough warm-up in PBEsol (95 atoms): 1,005 s on 16 vCPUs (AMD EPYC).", "rev-vdW-DF2 force constants and dipole derivatives by finite differences in VASP, after a rough warm-up in PBEsol, 2 runs (95 atoms): 2,879 to 5,565 s each on 16 vCPUs (AMD EPYC, Intel Xeon).", "PBEsol relaxation in VASP, after a rough warm-up in PBEsol (95 atoms): 1,415 s on 16 vCPUs (Intel Xeon).", "PBEsol force constants and dipole derivatives by finite differences in VASP, after a rough warm-up in PBEsol, 2 runs (95 atoms): 1,978 to 4,023 s each on 16 vCPUs (AMD EPYC).", "PBEsol Born charges by perturbation theory in VASP, after a rough warm-up in PBEsol (95 atoms): 3,707 s on 16 vCPUs (AMD EPYC)."]}